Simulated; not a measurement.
{"formula": "Ta6Cr5Fe", "space_group": "Immm", "property": "orbital make-up of the electronic states", "method": {"name": "r²SCAN, with Löwdin's projections of the states", "program": "our DFT code", "known_error": "In our tests on 61 crystals, our DFT code and VASP agreed within 0.05 eV on a centre and 1 point on a share nine times in ten, but another choice of orbitals often changes a share by 10 to 60% of itself, and typically moves a centre by 0.1 eV, or by 0.3 for an early metal's d and 0.7 for a metal's p."}, "notes": ["Our DFT code projects the states on free atoms' orbitals, made orthogonal by Löwdin's method, and our own script averages over energy, so counts and shares are approximate.", "A shell's centre is the mean energy of the middle 80% of its filled states, over all its element's atoms, and its marks are the means around their 10% and 90% points. Its count includes its share of the bonds, so a formally empty shell has one too.", "Energies are from the Fermi level, and states are counted down to −12 eV, or −17 for Ta 5d and Cr 3d. A shell may have gaps between its marks, so its centre is a mean and needn't be a level. Weight in a distant band can pull a mark far out, and the centre too.", "Densities of states are of both spins, and are converged to about 5%, except beside narrow peaks and in dips. Those at the Fermi level are averaged over about 0.1 eV, so beside a steep edge they take in its tail.", "The rest of the states lies in shells that aren't named, such as most elements' outer s, or in no orbital, as between the atoms. Most metals' empty p shells aren't projected on, so their neighbours' counts and shares take in part of that weight.", "These states are calculated without spin–orbit coupling, which would split Ta 5d.", "The remaining notes are on the crystal's structure and ground state.", "r²SCAN puts the magnetic metals Cr, Fe and Co too low in energy beside many of their compounds, so one that has been made can seem unstable, most of all where that element is among its competing phases.", "r²SCAN can give a metal moments that are too large, or that the real one lacks, and can choose the wrong order."], "values": {"filled_shells": {"Ta 5d": {"electrons_per_atom": 4.0, "centre_eV": -2.32, "lower_mark_eV": -4.1, "upper_mark_eV": -0.7}, "Cr 3d": {"electrons_per_atom": 5.2, "centre_eV": -1.59, "lower_mark_eV": -3.5, "upper_mark_eV": -0.4}, "Fe 3d": {"electrons_per_atom": 6.9, "centre_eV": -1.95, "lower_mark_eV": -3.5, "upper_mark_eV": -0.8}}, "states_at_the_fermi_level_per_eV_per_atom": 0.64, "mean_states_per_eV_per_atom_in_ranges_from_the_fermi_level": {"−1.5 to 0 eV": 1.39, "−0.3 to 0 eV": 0.85, "0 to 0.3 eV": 0.55, "0 to 1.5 eV": 0.56}, "shares_at_the_fermi_level_percent": {"Cr 3d": 52, "Ta 5d": 28, "Fe 3d": 4, "the rest": 16}, "states_at_the_fermi_level_per_eV_per_atom_of_its_element": {"Ta 5d": 0.35, "Cr 3d": 0.8, "Fe 3d": 0.34}}, "structure": {"cell": {"a": 4.373, "b": 6.173, "c": 13.038}, "sites": [["Ta", "4g", 0, 0.2512, 0], ["Ta", "8l", 0, 0.2496, 0.3336], ["Cr", "2b", 0, 0.5, 0.5], ["Cr", "4i", 0, 0, 0.1657], ["Cr", "4j", 0.5, 0, 0.3328], ["Fe", "2c", 0.5, 0.5, 0]], "relaxed_in": "r²SCAN", "starting_structure": "a guess, made by putting other elements into a known structure and scaling its cell"}, "ground_state": {"method": "r²SCAN", "program": "our DFT code", "energy_above_hull_meV_per_atom": 72, "magnetic_order": "ferrimagnetic"}, "notes_on_the_results": {"notes": ["Within 1.5 eV of the Fermi level the density of states, per eV and atom and averaged over about 0.1 eV, is highest (1.94) at −1.05 eV. It stays above half of that from −2.43 to −0.23 eV, which reaches beyond those 1.5 eV. Within 1.5 eV of the Fermi level it is lowest (0.42) at +0.40 eV."]}, "run_times": {"this_property": ["Our DFT code, r²SCAN single point with density of states (12 atoms, 9×9×9 k-mesh, 16×16×16 k-mesh for the density of states, spin-polarised): 3.2 min on 16 vCPUs (AMD EPYC)."]}}